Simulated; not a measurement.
{"formula": "TaPd9In2", "space_group": "P4/mmm", "property": "plasma frequency and Fermi velocity", "method": {"name": "r²SCAN", "program": "The DFT code and BoltzTraP2 26.3.1", "known_error": "In our tests on 28 metals, its plasma frequencies missed the measured ones by 13% in the median and were mostly too high, most of all in the magnets Fe and FeSn, at 1.7 and 2.6 times the measured."}, "notes": ["BoltzTraP2 interpolated the bands from 1791 irreducible k-points. The sums over the Fermi surface are at 300 K, without spin–orbit coupling. The plasma frequency is Drude's, unscreened. All electrons are taken to have one mean free path λ, which isn't calculated. Correlations that make electrons heavier are left out."], "values": {"plasma_frequency_eV": 3.16, "rms_fermi_velocity_1e5_m_per_s": 5.0, "resistivity_times_mean_free_path_1e-16_ohm_m2": 27.1, "lowest_plasma_frequency_eV": 2.32, "highest_plasma_frequency_eV": 3.5, "resistivity_times_mean_free_path_along_best_axis_1e-16_ohm_m2": 22.6, "resistivity_times_mean_free_path_along_worst_axis_1e-16_ohm_m2": 44.5}, "structure": {"cell": {"a": 3.963, "c": 12.008}, "sites": [["Ta", "1a", 0, 0, 0], ["Pd", "1c", 0.5, 0.5, 0], ["Pd", "2e", 0, 0.5, 0.5], ["Pd", "2h", 0.5, 0.5, 0.3286], ["Pd", "4i", 0, 0.5, 0.1572], ["In", "2g", 0, 0, 0.3351]], "relaxed_in": "r²SCAN", "starting_structure": "a calculated one from the Alexandria database"}, "ground_state": {"method": "r²SCAN", "program": "dft", "energy_above_hull_meV_per_atom": 0, "magnetic_order": "none"}, "notes_on_the_results": {"notes": ["The plasma frequency is 3.50 eV in the ab plane and 2.32 along c, with a root mean square of 3.16. On their own k-mesh, these sums have 0.24 states per eV and atom at the Fermi level.", "The resistivity times λ is 22.6 × 10⁻¹⁶ Ω m² in the ab plane and 44.5 along c, with a harmonic mean of 27.1."]}, "run_times": {"this_property": ["r²SCAN single point with band energies (12 atoms, 256 k-points, bands at 56 k-points): 32 s on 4 vCPUs (AMD EPYC).", "r²SCAN single point with band energies, 10 runs (12 atoms, 256 k-points): from 15 s (bands at 126 k-points) to 28 s (bands at 320 k-points) on 16 vCPUs (AMD EPYC), summing to 3.8 min.", "BoltzTraP2, band interpolation and Boltzmann transport, 5 runs (12 atoms, 8 bands): from 5 s (56 irreducible k-points) to 27 s (1,791 irreducible k-points) on 4 vCPUs (AMD EPYC), summing to 50 s.", "Together these used 65 vCPU-minutes."]}}